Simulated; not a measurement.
{"formula": "C10H9BrO5", "space_group": "P-1", "property": "relaxed structure and formation energy", "method": {"name": "r²SCAN+rVV10", "program": "dft", "known_error": "On molecular and organic crystals with hydrogen in our tests, none with a Hubbard U, it put 14 formation energies 0.1 eV per atom below their measured enthalpies, and made volumes 5% too small, on average. Its competing phases and elements may have used any of our builds. Put on one zero, their energies agreed within 0.13 meV per atom in nine of ten, but about one magnetic run in fifty ended in another state."}, "notes": ["The hull is built from a list of measured and predicted phases of these elements, in the same method. Most of those were relaxed by a learned potential and then loosely by DFT, which in a few left the potential's cell as it was.", "The formation energy leaves out zero-point energy, which matters with so much hydrogen.", "The cohesive energy is relative to free atoms, and not to free molecules.", "An organic compound can lie far above the hull and still keep, since its bonds change only over high barriers.", "The groups are judged by their atoms' distances, and leave out bonds to metals.", "A label such as C1 counts that element's sites, in the structure's order.", "The formation energy is relative to graphite, H₂ molecules, O₂ molecules and solid Br₂.", "Our list of phases has no other structure of this formula, so none was compared.", "In a crystal of molecules, the gap in r²SCAN+rVV10 was typically 35 to 45% narrower than by G₀W₀ in our tests."], "structure": {"cell": {"a": 7.355, "b": 7.816, "c": 9.461, "alpha": 103.31, "beta": 95.4, "gamma": 112.1}, "sites": [["C", "2i", 0.1598, 0.3762, 0.2578], ["C", "2i", 0.1831, 0.8631, 0.469], ["C", "2i", 0.1993, 0.281, 0.025], ["C", "2i", 0.216, 0.1787, 0.892], ["C", "2i", 0.222, 0.4713, 0.0547], ["C", "2i", 0.2619, 0.2756, 0.7829], ["C", "2i", 0.2675, 0.5713, 0.9498], ["C", "2i", 0.2847, 0.1677, 0.6396], ["C", "2i", 0.2878, 0.4679, 0.8131], ["C", "2i", 0.3186, 0.8775, 0.1117], ["H", "2i", 0.0169, 0.337, 0.2942], ["H", "2i", 0.0698, 0.7185, 0.4526], ["H", "2i", 0.1526, 0.9203, 0.3793], ["H", "2i", 0.1941, 0.0297, 0.8702], ["H", "2i", 0.1767, 0.8449, 0.1487], ["H", "2i", 0.2873, 0.4208, 0.3478], ["H", "2i", 0.3318, 0.8629, 0.4756], ["H", "2i", 0.3775, 0.0232, 0.1019], ["H", "2i", 0.4266, 0.8628, 0.1896], ["O", "2i", 0.1521, 0.2157, 0.1438], ["O", "2i", 0.1679, 0.9778, 0.6065], ["O", "2i", 0.1881, 0.5317, 0.1925], ["O", "2i", 0.289, 0.754, 0.9654], ["O", "2i", 0.3947, 0.2356, 0.5604], ["Br", "2i", 0.3411, 0.6044, 0.6696]], "relaxed_in": "r²SCAN+rVV10", "before_relaxation": {"source": "a measured one from the Crystallography Open Database", "space_group": "P-1", "cell": {"a": 7.693, "b": 8.062, "c": 9.704, "alpha": 105.06, "beta": 91.67, "gamma": 113.46}, "sites": [["C", "2i", 0.1525, 0.3809, 0.2482], ["C", "2i", 0.1837, 0.8669, 0.4727], ["C", "2i", 0.1986, 0.2872, 0.0206], ["C", "2i", 0.2151, 0.1849, 0.8893], ["C", "2i", 0.2222, 0.4728, 0.0508], ["C", "2i", 0.2645, 0.2784, 0.7832], ["C", "2i", 0.2692, 0.568, 0.9491], ["C", "2i", 0.2905, 0.1697, 0.6411], ["C", "2i", 0.292, 0.4669, 0.8141], ["C", "2i", 0.3163, 0.8726, 0.1061], ["H", "2i", 0.0307, 0.3472, 0.2844], ["H", "2i", 0.0831, 0.7419, 0.4533], ["H", "2i", 0.1717, 0.9182, 0.3959], ["H", "2i", 0.1945, 0.0589, 0.8711], ["H", "2i", 0.1953, 0.8405, 0.1412], ["H", "2i", 0.2526, 0.4183, 0.3279], ["H", "2i", 0.3057, 0.8608, 0.4794], ["H", "2i", 0.3653, 0.0008, 0.1025], ["H", "2i", 0.4053, 0.8601, 0.1697], ["O", "2i", 0.1494, 0.2239, 0.1385], ["O", "2i", 0.1696, 0.9868, 0.6074], ["O", "2i", 0.1874, 0.5334, 0.1889], ["O", "2i", 0.2912, 0.7488, 0.9655], ["O", "2i", 0.4065, 0.2325, 0.5679], ["Br", "2i", 0.3525, 0.5976, 0.6732]]}}, "values": {"formation_energy_eV_per_atom": -0.328, "energy_above_hull_meV_per_atom": 315, "cohesive_energy_eV_per_atom": 4.88, "band_gap_eV": 2.84, "gap_is_direct": false, "least_direct_gap_eV": 2.94, "density_g_per_cm3": 2.0, "volume_Å3_per_atom": 9.61, "magnetic_order": "none", "covalent_groups_of_non_metals_per_formula_unit": {"C10H9BrO5": 1}, "dimensions_of_bonding": 0, "is_polar": false, "nearest_neighbours_Å": {"C–H": 1.08, "C–O": 1.21, "C–C": 1.37, "C–Br": 1.89}, "neighbours": {"C1": "2 H at 1.09 Å (113° apart) and 2 O at 1.43 and 1.44 Å (O–C–O 107°)", "C2 and C10": "3 H at 1.09 Å and 1 O at 1.44 Å", "C3, C5 and C7": "1 O at 1.35 to 1.36 Å and 2 C at 1.37 to 1.41 Å", "C4": "1 H at 1.08 Å and 2 C at 1.37 and 1.41 Å (C–C–C 117°)", "C6": "3 C (1 at 1.40, 1 at 1.41 and 1 at 1.48 Å)", "C8": "2 O at 1.21 and 1.35 Å (123° apart) and 1 C at 1.48 Å", "C9": "2 C at 1.40 and 1.41 Å (123° apart) and 1 Br at 1.89 Å", "H1, H2, H3, H4, H5, H6, H7, H8 and H9": "1 C at 1.08 to 1.09 Å", "O1, O2, O3 and O4": "2 C at 1.35 to 1.44 Å (106 to 119° apart)", "O5": "1 C at 1.21 Å", "Br": "1 C at 1.89 Å"}, "lowest_mixture_of_other_formulas": [{"formula": "(H3O)Br·3H2O", "space_group": "P2_1", "share_of_atoms": 0.56, "formation_energy_eV_per_atom": -0.999, "structure_is_from": "the Materials Project"}, {"formula": "C", "share_of_atoms": 0.38}, {"formula": "CO2", "space_group": "Pa-3", "share_of_atoms": 0.06, "formation_energy_eV_per_atom": -1.384, "structure_is_from": "the Materials Project"}], "energy_above_that_mixture_meV_per_atom": 315}, "measured": ["Measured at 294 K: a = 7.693 Å, b = 8.062 Å, c = 9.704 Å, α = 105.06°, β = 91.67° and γ = 113.46° (Fu et al., Acta Crystallographica E, 2008; COD 2219176). The relaxed volume is 8.9% smaller. In the measured cell, the relaxed fractional coordinates put every atom but H within 0.13 Å of its measured place, and every H within 0.32 Å. A measured place of H is often rough, above all where it was found with X-rays, which hardly see H and put it too near the atom that it is bonded to."], "notes_on_the_results": {"notes": ["DFT reaches this structure both by itself and after a learned potential has taken the relaxation's first steps. No distortion of lower symmetry was looked for, except any that an order of spins or orbitals brings, so the crystal may be unstable against one.", "Its volume ends 9% smaller than in the measured structure from which it began. The calculation leaves out thermal and zero-point expansion.", "The strongest bonds, judged by their lengths, form separate C₁₀H₉O₅Br groups, and the shortest contact between those is H–H at 2.17 Å. Between atoms other than H it is C–O at 3.16 Å.", "No moments survive from a start with parallel spins.", "The band gap is indirect, from the zone-boundary point k = (0.5, −0.5, 0) to the zone-boundary point k = (0, 0.5, 0). The least direct gap lies at a point near k = (0.17, −0.42, 0.01). Here k is in the reciprocal axes of the conventional cell."]}, "run_times": {"relaxation_and_ground_state": ["The learned potential PET-MAD, first guess at the structure, which DFT may not use (50 atoms): 56 s on 4 vCPUs (AMD EPYC).", "r²SCAN+rVV10 single point, 2 runs (50 atoms, 18 k-points, spin-polarised): 7 to 9 s each on 16 vCPUs (AMD EPYC).", "r²SCAN+rVV10 relaxation, 5 runs (50 atoms): from 15 s (3×3×3 k-mesh, 2 steps) to 47 s (18 k-points, 16 steps) on 16 vCPUs, summing to 2.6 min.", "r²SCAN+rVV10 single point with band energies, 3 runs (50 atoms, 3×3×3 k-mesh): from 12 s (bands at 45 k-points) to 23 s (bands at 59 k-points) on 16 vCPUs, summing to 53 s.", "Together these used 63 vCPU-minutes."]}}